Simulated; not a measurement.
{"series": "Core levels after a step on hydroxylated α-Al₂O₃(0001), with 15.3 bridging OH per nm²: ZrL₄ binds at O–H and loses L as HL", "what_changes": "the ligand L", "about": "These values are gathered from the members' own records, and the series may have further members that aren't given here. A pair of members is compared in the methods that have both. The methods disagree on it if two put it in opposite orders, each by more than any stated margin, and it's otherwise too close to tell if one is within that margin. Signs are counted likewise. A percentage is null where the mean size is within the margin. Agreement between methods doesn't show that they're right.", "quantities": [{"quantity": "Zr 3d5/2 binding energy from the clean face's vacuum level, in eV", "methods_and_checks": ["Plane-wave PAW DFT in VASP 6.6.1, as the difference of total energies with and without a core hole, corrected on a surface for the hole's periodic images. Each functional takes the same structure, which r²SCAN+rVV10 in our DFT code relaxed, mostly from a learned potential's proposal. Each element's binding energies are tied to one measured line, so the functionals' agreement on their size shows little, and it's their changes between members that test them. The runs have a frozen core, and on our test molecules r²SCAN's 2p shifts of Al, Si, P and S were on average 6 to 7% larger than all-electron PySCF's, by up to 0.6 eV, and some metals' were off by as large a share or more. A small shift whose initial- and final-state parts nearly cancel can be off by a larger one. A member with unlike atoms of an element gives the sort that its note names. Unless the quantity names an element, that atom can be of another element from one member to the next, as the one that binds comes first. Outside metals each face has its own zero, its vacuum level, so a change of binding energy between faces includes that of their potentials, and spectra wouldn't show it as it stands. Members can differ in their site and coverage, and their own records have the known errors."], "members": [{"member": "Cl", "note": "3d5/2 of Zr in Cl3Zr, bonded to 3 Cl, and to 3 O of the surface; its own record has a doubt; its sort is unchecked against measurements", "r²SCAN": 186.3, "HSE06": 186.32, "PBEsol": 185.87}, {"member": "NEtMe", "note": "3d5/2 of Zr in C9H24N3Zr, bonded to 3 N, and to 3 O of the surface; its own record has a doubt; its sort is unchecked against measurements", "r²SCAN": 184.42, "HSE06": 184.41, "PBEsol": 184.1}, {"member": "NMe₂", "note": "3d5/2 of Zr in C6H18N3Zr, bonded to 3 N, and to 3 O of the surface; its sort is unchecked against measurements", "r²SCAN": 184.56, "HSE06": 184.56, "PBEsol": 184.24}], "agreement": {"margin": 0.1, "all methods": {"on_each_member's_sign": {"agree": 3, "disagree": 0}, "on_each_pair's_order": {"agree": 3, "disagree": 0}}, "HSE06 against r²SCAN": {"on_each_member's_sign": {"agree": 3, "disagree": 0}, "on_each_pair's_order": {"agree": 3, "disagree": 0}, "mean_difference": 0.00333, "mean_absolute_difference_as_percent_of_the_mean_size": 0.0, "mean_absolute_difference_in_changes_between_members_as_percent_of_their_mean_size": 1.6}, "PBEsol against r²SCAN": {"on_each_member's_sign": {"agree": 3, "disagree": 0}, "on_each_pair's_order": {"agree": 3, "disagree": 0}, "mean_difference": -0.357, "mean_absolute_difference_as_percent_of_the_mean_size": 0.2, "mean_absolute_difference_in_changes_between_members_as_percent_of_their_mean_size": 5.9}}}, {"quantity": "shift from the substrate's own line, of a surface atom that the species has changed, in eV", "methods_and_checks": ["Plane-wave PAW DFT in VASP 6.6.1, as the difference of total energies with and without a core hole, corrected on a surface for the hole's periodic images. Each functional takes the same structure, which r²SCAN+rVV10 in our DFT code relaxed, mostly from a learned potential's proposal. Each element's binding energies are tied to one measured line, so the functionals' agreement on their size shows little, and it's their changes between members that test them. The runs have a frozen core, and on our test molecules r²SCAN's 2p shifts of Al, Si, P and S were on average 6 to 7% larger than all-electron PySCF's, by up to 0.6 eV, and some metals' were off by as large a share or more. A small shift whose initial- and final-state parts nearly cancel can be off by a larger one. A member with unlike atoms of an element gives the sort that its note names. Unless the quantity names an element, that atom can be of another element from one member to the next, as the one that binds comes first. Outside metals each face has its own zero, its vacuum level, so a change of binding energy between faces includes that of their potentials, and spectra wouldn't show it as it stands. Members can differ in their site and coverage, and their own records have the known errors."], "members": [{"member": "Cl", "note": "1s of surface O bonded to 2 Al, and to Zr of the species; its own record has a doubt; its sort is unchecked against measurements", "r²SCAN": -0.11, "HSE06": -0.08, "PBEsol": -0.09}, {"member": "NEtMe", "note": "1s of surface O bonded to 2 Al, and to Zr of the species; its own record has a doubt; its sort is unchecked against measurements", "r²SCAN": -0.91, "HSE06": -0.86, "PBEsol": -0.87}, {"member": "NMe₂", "note": "1s of surface O bonded to 2 Al, and to Zr of the species; its sort is unchecked against measurements", "r²SCAN": -0.73, "HSE06": -0.69, "PBEsol": -0.7}], "agreement": {"margin": 0.1, "all methods": {"on_each_member's_sign": {"agree": 2, "disagree": 0, "too_close_to_tell": 1}, "on_each_pair's_order": {"agree": 3, "disagree": 0}}, "HSE06 against r²SCAN": {"on_each_member's_sign": {"agree": 2, "disagree": 0, "too_close_to_tell": 1}, "on_each_pair's_order": {"agree": 3, "disagree": 0}, "mean_difference": 0.04, "mean_absolute_difference_as_percent_of_the_mean_size": 6.9, "mean_absolute_difference_in_changes_between_members_as_percent_of_their_mean_size": 2.5}, "PBEsol against r²SCAN": {"on_each_member's_sign": {"agree": 2, "disagree": 0, "too_close_to_tell": 1}, "on_each_pair's_order": {"agree": 3, "disagree": 0}, "mean_difference": 0.03, "mean_absolute_difference_as_percent_of_the_mean_size": 5.1, "mean_absolute_difference_in_changes_between_members_as_percent_of_their_mean_size": 2.5}}}, {"quantity": "N 1s binding energy from the clean face's vacuum level, in eV", "methods_and_checks": ["Plane-wave PAW DFT in VASP 6.6.1, as the difference of total energies with and without a core hole, corrected on a surface for the hole's periodic images. Each functional takes the same structure, which r²SCAN+rVV10 in our DFT code relaxed, mostly from a learned potential's proposal. Each element's binding energies are tied to one measured line, so the functionals' agreement on their size shows little, and it's their changes between members that test them. The runs have a frozen core, and on our test molecules r²SCAN's 2p shifts of Al, Si, P and S were on average 6 to 7% larger than all-electron PySCF's, by up to 0.6 eV, and some metals' were off by as large a share or more. A small shift whose initial- and final-state parts nearly cancel can be off by a larger one. A member with unlike atoms of an element gives the sort that its note names. Unless the quantity names an element, that atom can be of another element from one member to the next, as the one that binds comes first. Outside metals each face has its own zero, its vacuum level, so a change of binding energy between faces includes that of their potentials, and spectra wouldn't show it as it stands. Members can differ in their site and coverage, and their own records have the known errors."], "members": [{"member": "NEtMe", "note": "1s of N in C9H24N3Zr, bonded to 2 C and Zr; its own record has a doubt; its sort is unchecked against measurements", "r²SCAN": 401.25, "HSE06": 401.28, "PBEsol": 401.45}, {"member": "NMe₂", "note": "1s of N in C6H18N3Zr, bonded to 2 C and Zr; its sort is unchecked against measurements", "r²SCAN": 401.38, "HSE06": 401.38, "PBEsol": 401.56}], "agreement": {"margin": 0.1, "all methods": {"on_each_member's_sign": {"agree": 2, "disagree": 0}, "on_each_pair's_order": {"agree": 0, "disagree": 0, "too_close_to_tell": 1}}, "HSE06 against r²SCAN": {"on_each_member's_sign": {"agree": 2, "disagree": 0}, "on_each_pair's_order": {"agree": 0, "disagree": 0, "too_close_to_tell": 1}, "mean_difference": 0.015, "mean_absolute_difference_as_percent_of_the_mean_size": 0.0, "mean_absolute_difference_in_changes_between_members_as_percent_of_their_mean_size": 23.1}, "PBEsol against r²SCAN": {"on_each_member's_sign": {"agree": 2, "disagree": 0}, "on_each_pair's_order": {"agree": 1, "disagree": 0}, "mean_difference": 0.19, "mean_absolute_difference_as_percent_of_the_mean_size": 0.0, "mean_absolute_difference_in_changes_between_members_as_percent_of_their_mean_size": 15.4}}}, {"quantity": "C 1s binding energy from the clean face's vacuum level, in eV", "methods_and_checks": ["Plane-wave PAW DFT in VASP 6.6.1, as the difference of total energies with and without a core hole, corrected on a surface for the hole's periodic images. Each functional takes the same structure, which r²SCAN+rVV10 in our DFT code relaxed, mostly from a learned potential's proposal. Each element's binding energies are tied to one measured line, so the functionals' agreement on their size shows little, and it's their changes between members that test them. The runs have a frozen core, and on our test molecules r²SCAN's 2p shifts of Al, Si, P and S were on average 6 to 7% larger than all-electron PySCF's, by up to 0.6 eV, and some metals' were off by as large a share or more. A small shift whose initial- and final-state parts nearly cancel can be off by a larger one. A member with unlike atoms of an element gives the sort that its note names. Unless the quantity names an element, that atom can be of another element from one member to the next, as the one that binds comes first. Outside metals each face has its own zero, its vacuum level, so a change of binding energy between faces includes that of their potentials, and spectra wouldn't show it as it stands. Members can differ in their site and coverage, and their own records have the known errors."], "members": [{"member": "NEtMe", "note": "1s of C in C9H24N3Zr, bonded to 3 H and N; its own record has a doubt; its sort is unchecked against measurements", "r²SCAN": 289.35, "HSE06": 289.36, "PBEsol": 289.33}, {"member": "NMe₂", "note": "1s of C in C6H18N3Zr, bonded to 3 H and N; its sort is unchecked against measurements", "r²SCAN": 289.4, "HSE06": 289.39, "PBEsol": 289.39}], "agreement": {"margin": 0.1, "all methods": {"on_each_member's_sign": {"agree": 2, "disagree": 0}, "on_each_pair's_order": {"agree": 0, "disagree": 0, "too_close_to_tell": 1}}, "HSE06 against r²SCAN": {"on_each_member's_sign": {"agree": 2, "disagree": 0}, "on_each_pair's_order": {"agree": 0, "disagree": 0, "too_close_to_tell": 1}, "mean_difference": 0.0, "mean_absolute_difference_as_percent_of_the_mean_size": 0.0, "mean_absolute_difference_in_changes_between_members_as_percent_of_their_mean_size": null}, "PBEsol against r²SCAN": {"on_each_member's_sign": {"agree": 2, "disagree": 0}, "on_each_pair's_order": {"agree": 0, "disagree": 0, "too_close_to_tell": 1}, "mean_difference": -0.015, "mean_absolute_difference_as_percent_of_the_mean_size": 0.0, "mean_absolute_difference_in_changes_between_members_as_percent_of_their_mean_size": null}}}]}